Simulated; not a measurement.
{"material": "amorphous SiO₂/largely crystalline HfO₂ with an oxide layer of 75% Te and 25% Ga", "family": "dipole layers between amorphous silica and largely crystalline hafnia", "design": {"dopant": "Ga", "codopant": "Te", "share": 75}, "added_cations_1e14_per_cm2": {"Ga": 1.81, "Te": 5.44}, "method": "Learned potentials made this structure. NEP89 quenched the two films, and PET-MAD relaxed them, and then, with every mass set to 25 u, melted the middle of the stack at 5000 K, held it at 3200 K for 4.5 ps, cooled it to 1400 K in 9 ps and then to 100 K, and relaxed it. r²SCAN at 500 eV (PAW, Γ point, dipole correction) then relaxed it for up to 12 steps, towards 0.12 eV/Å. Atoms tagged 0 stayed where the potentials put them, and those tagged 2 moved as one body. The undoped stacks' and crystalline oxides' values were calculated beforehand in the DFT code, with the same PAW files. A threshold shift is the vacuum step of a blank, which is the same stack with a layer of HfO₂, less this stack's.", "check_against_measurements": "This method missed its check: for six elements, differences between mean shifts were 0.32 V off, where 0.25 was allowed and predicting no change gives 0.44. That supports a large change's direction, and not its size. The other quantities are unchecked. No measured shift was compared for Ga. No measured shift was compared for Te.", "limits": "There is no silicon channel, gate metal or fixed charge, and the layer was put at the interface by hand. The potentials have no explicit long-range electrostatics. PET-MAD's energies favour large dipoles more than r²SCAN's do, so it probably exaggerates differences between layers. The slab's free faces can set its gap. The melt's height is fixed by an assumed volume for each oxide, which the added thickness mostly repeats.", "note": "This is one small glass. Its step scatters from glass to glass by 0.6 to 1.2 V, depending on the layer, so only the mean of many is a prediction. A state's shares are as the DFT code divides it among the atoms, and another division would give other shares.", "zero_of_the_shifts": "The blank only adds HfO₂ to HfO₂, which should shift nothing, yet its vacuum step lies 0.26 ± 0.05 V from that of the stack with no layer, for an unknown cause. So the zero of these shifts is unsure by about that much, and those from the blank were mostly more negative than the measured ones.", "threshold_shift_of_all_cells_V": {"mean": -0.64, "standard_error": 0.068, "cells": 127, "mean_from_the_stack_with_no_layer": -0.374}, "r2SCAN": {"vacuum_step_hafnia_less_silica_eV": -1.401, "slab_gap_eV": 3.845, "highest_filled_state_shares": {"Si": 0.01, "O": 0.79, "Hf": 0.01, "Ga": 0.0, "Te": 0.19}, "lowest_empty_state_shares": {"Si": 0.02, "O": 0.48, "Hf": 0.16, "Ga": 0.01, "Te": 0.33}, "threshold_shift_V": 0.78, "largest_force_left_eV_per_angstrom": 0.113, "dopants": {"Ga": {"effective_coordination_number": 4.36, "oxygen_bond_angstrom": 1.887, "share_of_its_oxygens_on_Si": 0.12, "share_of_its_oxygens_on_Hf": 0.75}, "Te": {"effective_coordination_number": 3.22, "oxygen_bond_angstrom": 1.919, "share_of_its_oxygens_on_Si": 0.42, "share_of_its_oxygens_on_Hf": 0.42}}, "Si_O_Si_bridges": 43, "oxygens_on_one_Si": 10, "O_O_bonds": 0}, "structure_from_the_learned_potentials": {"cell_angstrom": [10.5, 10.5, 30.0], "elements": "Si O O Si Si O O O O Si O O O Si O Si O Si O O O O Si O Si Si Si Si O O Si O O O Si Si Si Si O O O O Si O O O Si O O O O O O O O Si O O O O O O O O O Si O Si O Si O Si O O O Hf O O Hf O Hf Hf Hf O O Hf Hf O Hf O O O Hf O Hf O O O O O Hf Hf O O Hf O Hf O O O O O O Hf Hf O O Hf O O O O O Hf O Hf O O O Hf O Hf O O O Hf Hf O O Hf O O O O Ga Te O O O O Te Te O Te O O O O O Ga O O O O Te Te O", "tags": "01111010111010101101110001110011001101001000010100111111110111100010000121221121212121122221121111212221221111211112212212112222221221121211212111111111111111111111111", "positions_angstrom": [[6.169, 8.598, 8.69], [0.663, 10.198, 11.692], [9.614, 3.049, 10.11], [9.619, 10.021, 11.288], [6.053, 4.648, 11.816], [3.147, 6.063, 6.931], [1.518, 4.47, 11.609], [7.966, 6.501, 6.188], [4.178, 8.29, 12.427], [8.07, 1.238, 15.38], [0.667, 5.955, 13.556], [3.481, 0.656, 8.351], [5.935, 3.898, 13.253], [1.668, 5.991, 7.621], [5.668, 8.196, 10.202], [1.436, 3.488, 6.322], [2.585, 8.937, 10.366], [1.407, 7.928, 9.928], [7.749, 8.847, 8.881], [1.197, 2.654, 13.589], [4.958, 1.37, 10.356], [1.016, 7.2, 11.33], [9.06, 3.06, 6.668], [9.16, 4.525, 7.312], [2.323, 1.757, 8.538], [9.016, 3.939, 11.342], [6.176, 3.784, 14.837], [0.586, 5.78, 11.917], [2.502, 4.258, 5.309], [5.231, 5.897, 5.531], [9.15, 8.172, 9.309], [7.436, 4.154, 11.142], [0.892, 1.212, 9.06], [1.892, 6.64, 9.101], [5.609, 7.857, 11.814], [10.189, 2.904, 14.149], [6.396, 6.218, 6.675], [7.89, 9.399, 13.573], [6.425, 4.864, 7.612], [9.197, 1.808, 7.701], [5.89, 6.245, 11.956], [5.918, 7.503, 7.53], [6.14, 3.351, 7.035], [2.119, 2.193, 6.986], [5.834, 2.175, 8.105], [2.966, 2.886, 9.513], [3.899, 4.96, 5.958], [6.744, 8.555, 12.802], [10.445, 3.09, 5.727], [4.702, 3.563, 6.286], [8.974, 8.406, 14.377], [1.822, 8.738, 13.644], [9.64, 5.441, 11.309], [9.325, 3.419, 12.852], [4.907, 4.07, 10.829], [4.064, 2.706, 10.698], [3.266, 2.491, 12.091], [9.189, 0.508, 10.053], [7.493, 2.953, 6.153], [3.05, 4.631, 13.674], [9.131, 8.478, 10.916], [0.223, 8.666, 9.068], [2.202, 2.732, 16.859], [9.209, 6.753, 8.519], [0.376, 6.528, 6.7], [5.028, 0.92, 8.769], [8.655, 10.363, 12.535], [9.854, 1.72, 9.183], [5.696, 10.062, 8.269], [9.309, 6.097, 7.07], [1.32, 4.409, 7.682], [2.247, 3.556, 12.759], [7.24, 10.136, 22.873], [9.081, 8.657, 21.046], [1.986, 2.4, 24.639], [5.49, 3.772, 23.164], [6.867, 0.912, 18.866], [0.987, 8.056, 18.829], [3.742, 6.355, 24.267], [3.712, 8.592, 19.084], [1.99, 3.77, 23.166], [5.413, 10.04, 19.254], [8.989, 9.022, 23.166], [5.388, 0.975, 20.837], [5.492, 5.21, 24.69], [7.115, 2.133, 20.531], [0.272, 7.421, 20.594], [7.238, 7.61, 22.682], [0.242, 6.357, 24.267], [0.237, 7.609, 22.682], [8.99, 7.652, 24.64], [5.51, 8.757, 20.994], [2.01, 9.95, 19.237], [5.492, 10.46, 24.689], [2.299, 7.115, 17.525], [5.268, 9.828, 17.17], [9.028, 6.273, 20.136], [8.798, 0.957, 20.465], [1.987, 7.65, 24.642], [1.924, 0.937, 20.726], [1.989, 9.021, 23.168], [7.242, 6.357, 24.266], [3.734, 7.609, 22.683], [9.347, 8.892, 17.14], [0.24, 1.108, 24.264], [0.24, 10.135, 22.876], [0.108, 1.907, 20.499], [3.562, 6.006, 18.946], [10.402, 3.024, 18.862], [8.994, 3.497, 21.015], [0.236, 2.358, 22.68], [3.729, 3.527, 19.122], [3.668, 0.706, 18.956], [9.091, 4.462, 19.149], [7.361, 7.614, 20.577], [8.99, 10.46, 24.69], [3.733, 2.358, 22.68], [5.38, 4.767, 19.315], [0.242, 4.886, 22.877], [1.99, 10.459, 24.69], [1.911, 3.453, 20.976], [5.487, 2.402, 24.635], [1.975, 8.786, 21.038], [3.751, 7.341, 20.603], [1.993, 5.209, 24.691], [3.74, 1.108, 24.265], [8.987, 2.402, 24.636], [3.74, 4.885, 22.876], [5.488, 7.651, 24.638], [8.99, 3.772, 23.164], [7.188, 3.716, 19.1], [7.241, 1.108, 24.263], [3.739, 10.134, 22.876], [8.533, 0.973, 16.885], [0.175, 0.258, 18.981], [5.489, 9.022, 23.165], [3.649, 2.057, 20.582], [7.235, 2.361, 22.679], [5.459, 3.54, 21.022], [8.679, 10.39, 18.52], [8.991, 5.21, 24.69], [1.013, 5.249, 18.283], [7.241, 4.887, 22.874], [0.856, 7.455, 15.881], [2.197, 4.72, 19.645], [10.402, 9.082, 15.585], [1.905, 6.208, 20.831], [7.258, 8.844, 19.019], [8.81, 5.429, 17.355], [3.856, 7.472, 16.326], [4.014, 2.275, 16.778], [2.391, 6.366, 14.363], [10.269, 3.841, 15.462], [3.948, 9.43, 15.902], [3.721, 1.008, 15.438], [9.451, 1.524, 14.567], [7.331, 10.428, 14.716], [2.232, 5.477, 16.078], [6.977, 5.164, 15.213], [1.036, 4.144, 16.713], [6.156, 5.93, 17.827], [7.052, 2.496, 15.247], [2.339, 9.455, 17.052], [4.771, 3.715, 15.663], [2.572, 9.666, 12.204], [7.443, 6.41, 16.572], [5.648, 6.281, 20.574]]}, "structure_after_r2SCAN": {"cell_angstrom": [10.5, 10.5, 30.0], "elements": "Si O O Si Si O O O O Si O O O Si O Si O Si O O O O Si O Si Si Si Si O O Si O O O Si Si Si Si O O O O Si O O O Si O O O O O O O O Si O O O O O O O O O Si O Si O Si O Si O O O Hf O O Hf O Hf Hf Hf O O Hf Hf O Hf O O O Hf O Hf O O O O O Hf Hf O O Hf O Hf O O O O O O Hf Hf O O Hf O O O O O Hf O Hf O O O Hf O Hf O O O Hf Hf O O Hf O O O O Ga Te O O O O Te Te O Te O O O O O Ga O O O O Te Te O", "tags": "01111010111010101101110001110011001101001000010100111111110111100010000121221121212121122221121111212221221111211112212212112222221221121211212111111111111111111111111", "positions_angstrom": [[6.169, 8.598, 8.69], [0.578, 10.215, 11.74], [9.561, 3.059, 10.068], [9.555, 10.024, 11.278], [5.963, 4.659, 11.739], [3.147, 6.063, 6.931], [1.414, 4.454, 11.518], [7.966, 6.501, 6.188], [4.044, 8.246, 12.359], [7.893, 1.279, 15.28], [0.554, 5.908, 13.472], [3.481, 0.656, 8.351], [5.813, 3.857, 13.142], [1.668, 5.991, 7.621], [5.616, 8.189, 10.171], [1.436, 3.488, 6.322], [2.506, 8.994, 10.358], [1.385, 7.936, 9.907], [7.749, 8.847, 8.881], [1.029, 2.657, 13.499], [4.935, 1.39, 10.352], [0.99, 7.197, 11.304], [9.06, 3.06, 6.668], [9.16, 4.525, 7.312], [2.323, 1.757, 8.538], [8.911, 3.974, 11.247], [5.981, 3.793, 14.736], [0.496, 5.772, 11.831], [2.502, 4.258, 5.309], [5.231, 5.897, 5.531], [9.144, 8.168, 9.306], [7.337, 4.199, 11.028], [0.892, 1.212, 9.06], [1.892, 6.64, 9.101], [5.489, 7.846, 11.77], [10.014, 2.916, 14.047], [6.396, 6.218, 6.675], [7.735, 9.436, 13.49], [6.425, 4.864, 7.612], [9.197, 1.808, 7.701], [5.794, 6.246, 11.932], [5.918, 7.503, 7.53], [6.14, 3.351, 7.035], [2.119, 2.193, 6.986], [5.834, 2.175, 8.105], [2.944, 2.906, 9.478], [3.899, 4.96, 5.958], [6.595, 8.576, 12.751], [10.445, 3.09, 5.727], [4.702, 3.563, 6.286], [8.802, 8.432, 14.286], [1.736, 8.75, 13.637], [9.554, 5.467, 11.208], [9.166, 3.449, 12.759], [4.806, 4.1, 10.764], [4.014, 2.71, 10.676], [3.164, 2.475, 12.035], [9.176, 0.504, 10.027], [7.493, 2.953, 6.153], [2.927, 4.585, 13.595], [9.122, 8.465, 10.911], [0.204, 8.671, 9.045], [1.981, 2.748, 16.68], [9.209, 6.753, 8.519], [0.376, 6.528, 6.7], [5.028, 0.92, 8.769], [8.508, 10.384, 12.451], [9.854, 1.72, 9.183], [5.696, 10.062, 8.269], [9.309, 6.097, 7.07], [1.32, 4.409, 7.682], [2.111, 3.522, 12.671], [6.928, 10.14, 22.689], [8.773, 8.669, 20.855], [1.674, 2.404, 24.455], [5.178, 3.776, 22.979], [6.586, 0.916, 18.698], [0.714, 8.082, 18.666], [3.43, 6.359, 24.082], [3.42, 8.625, 18.938], [1.678, 3.774, 22.982], [5.12, 10.043, 19.086], [8.677, 9.026, 22.982], [5.091, 0.986, 20.661], [5.181, 5.214, 24.506], [6.817, 2.142, 20.345], [-0.026, 7.438, 20.414], [6.927, 7.614, 22.498], [-0.07, 6.361, 24.082], [-0.075, 7.613, 22.498], [8.678, 7.655, 24.455], [5.215, 8.761, 20.821], [1.722, 9.982, 19.066], [5.18, 10.464, 24.505], [2.004, 7.145, 17.361], [4.994, 9.834, 17.019], [8.73, 6.279, 19.962], [8.504, 0.975, 20.308], [1.675, 7.654, 24.457], [1.635, 0.964, 20.551], [1.677, 9.025, 22.983], [6.93, 6.36, 24.081], [3.423, 7.613, 22.499], [9.057, 8.894, 17.02], [-0.072, 1.111, 24.08], [-0.072, 10.138, 22.692], [-0.184, 1.934, 20.307], [3.26, 6.032, 18.802], [10.108, 3.056, 18.658], [8.7, 3.513, 20.821], [-0.076, 2.362, 22.496], [3.435, 3.554, 18.953], [3.382, 0.735, 18.778], [8.78, 4.482, 18.956], [7.062, 7.602, 20.397], [8.678, 10.464, 24.505], [3.422, 2.362, 22.496], [5.085, 4.787, 19.143], [-0.07, 4.89, 22.692], [1.679, 10.463, 24.506], [1.595, 3.47, 20.795], [5.175, 2.406, 24.451], [1.662, 8.808, 20.864], [3.449, 7.363, 20.432], [1.681, 5.212, 24.507], [3.428, 1.112, 24.08], [8.675, 2.406, 24.451], [3.428, 4.889, 22.692], [5.176, 7.655, 24.454], [8.678, 3.776, 22.98], [6.885, 3.727, 18.913], [6.929, 1.112, 24.078], [3.427, 10.138, 22.692], [8.333, 1.004, 16.786], [-0.113, 0.283, 18.833], [5.178, 9.026, 22.981], [3.358, 2.076, 20.398], [6.924, 2.365, 22.495], [5.158, 3.551, 20.839], [8.392, 10.379, 18.389], [8.679, 5.214, 24.505], [0.728, 5.287, 18.127], [6.929, 4.891, 22.69], [0.566, 7.463, 15.792], [1.902, 4.752, 19.489], [10.178, 9.097, 15.52], [1.593, 6.222, 20.681], [6.953, 8.834, 18.847], [8.505, 5.508, 17.2], [3.606, 7.49, 16.204], [3.776, 2.263, 16.619], [2.281, 6.296, 14.243], [10.042, 3.867, 15.347], [3.706, 9.422, 15.736], [3.489, 1.014, 15.283], [9.28, 1.535, 14.466], [7.155, 10.471, 14.616], [2.003, 5.474, 15.95], [6.696, 5.219, 15.098], [0.786, 4.139, 16.613], [5.886, 5.998, 17.704], [6.886, 2.542, 15.181], [2.093, 9.476, 16.875], [4.566, 3.697, 15.539], [2.49, 9.675, 12.208], [7.138, 6.481, 16.426], [5.346, 6.285, 20.408]]}, "run_times": ["melt and quench of 2 cells with the learned potential PET-MAD, 64 runs (167 atoms): 2,304 to 5,700 s each on 4 vCPUs (AMD EPYC, Intel Xeon).", "r²SCAN relaxation, 128 runs (167 atoms): 124 to 1,288 s each on 16 vCPUs (AMD EPYC, Intel Xeon).", "HSE06 single point, 3 runs (167 atoms): 437 to 602 s each on 16 vCPUs (AMD EPYC)."]}